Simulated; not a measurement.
{"formula": "ZrIr2", "space_group": "I4_1/amd", "property": "Bader charges", "method": {"name": "r²SCAN, with Bader's analysis of the density", "program": "our DFT code", "known_error": "In our tests on over 100 crystals, our DFT code's and VASP's mean charges of an element differed by 0.01 e in the median, and by about 0.3 e at most, in perchlorates, where our DFT code's match a calculation with all the electrons."}, "notes": ["Sites are numbered by element in the order of the structure's list, and are given only where an element's atoms differ by 0.05 e or more.", "A Bader charge is not an oxidation state: in a salt it's usually smaller, and in an alloy it also counts how the atoms share the space.", "Our own script averages the atoms' charges, and gives any maximum of the density on a bond between two like atoms of a non-metal or metalloid to those atoms.", "Electrons between the atoms, as in an electride, count as an atom's unless the density has a maximum there.", "The values leave out spin–orbit coupling."], "values": {"mean_charges_e": {"Zr": 1.76, "Ir": -0.88}, "charges_of_unlike_sites_e": {"Ir1": -0.69, "Ir2": -1.07}, "mean_basin_volumes_Å3": {"Zr": 11.8, "Ir": 18.4}}, "structure": {"origin_choice": 2, "cell": {"a": 3.956, "c": 24.832}, "sites": [["Zr", "8e", 0, 0.25, 0.2985], ["Ir", "8e", 0, 0.25, 0.1247], ["Ir", "8e", 0, 0.25, 0.7934]], "relaxed_in": "r²SCAN", "starting_structure": "a calculated one from the Alexandria database"}, "ground_state": {"method": "r²SCAN", "program": "our DFT code", "energy_above_hull_meV_per_atom": 0, "magnetic_order": "none"}, "run_times": {"this_property": ["Our DFT code, r²SCAN single point with Bader charges (12 atoms, 484 k-points): 56 s on 4 vCPUs (Intel Xeon)."]}}